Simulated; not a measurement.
{"formula": "MgB7", "space_group": "Imma", "property": "surface energy and band edges", "of": {"face": "(0 1 0)", "terminations": ["2 Mg, with B at 0.87 Å beneath it as cut", "B, with B at 0.26 Å and 3 B at 0.91 Å beneath it as cut"]}, "method": {"name": "r²SCAN on a slab, with HSE06 for the band edges that are marked so", "program": "dft", "known_error": "In our tests on ten faces, ionisation energies were on average 0.4 eV off in HSE06 and 0.8 in r²SCAN, and up to 1.1 and 1.7 too low (MgO), and seven faces' affinities 0.3 and 0.4 eV off on average, and up to 0.9 and 1.2; the surface energy is untested."}, "notes": ["The band edges are the crystal's own, and leave out the face's states in the gap, which either side may hold.", "The slab's two sides differ, so its energy and stress are their means, and any pair of numbers is in the order of the terminations.", "The slab is bare and stoichiometric. A learned potential (PET-OMat) chose its cut and starting positions, from which r²SCAN relaxed it, with its middle held. A reconstruction may have been missed.", "The remaining notes are on the crystal's structure and ground state.", "The gap in r²SCAN is typically 20 to 30% too narrow, by our tests."], "values": {"mean_surface_energy_J_per_m2": 2.02, "ionisation_energy_eV": [4.25, 4.8], "electron_affinity_eV": [2.56, 3.1], "ionisation_energy_hse06_eV": [4.58, 5.06], "electron_affinity_hse06_eV": [2.43, 2.91], "filled_surface_states_above_valence_top_eV": 0.25, "empty_surface_states_below_conduction_bottom_eV": 0.39, "mean_tensile_surface_stress_averaged_over_directions_N_per_m": 0.7, "outer_atoms_move_out_from_slab_middle_A": [{"Mg": {"least": -0.33, "greatest": 0.26}}, {"B": -0.32}]}, "structure": {"cell": {"a": 5.957, "b": 10.436, "c": 8.1}, "sites": [["Mg", "4c", 0.25, 0.25, 0.25], ["Mg", "4e", 0, 0.25, 0.6348], ["B", "8h", 0, 0.0825, 0.1761], ["B", "8h", 0, 0.1411, 0.3843], ["B", "8h", 0, 0.1662, 0.9755], ["B", "16j", 0.1557, 0.0637, 0.8368], ["B", "16j", 0.2468, 0.078, 0.0447]], "relaxed_in": "r²SCAN", "starting_structure": "a measured one from the Crystallography Open Database", "slab": {"atoms": 96, "thickness_A": 15.7, "surface_cell": {"a": 5.96, "b": 8.1, "gamma": 90.0}}}, "ground_state": {"method": "r²SCAN", "program": "dft", "energy_above_hull_meV_per_atom": 0, "magnetic_order": "none"}, "notes_on_the_results": {"notes": ["The cut breaks 45.6 Mg–B (2.17 to 2.76 Å) and 4.1 B–B (1.75 Å) bonds per nm², besides 20.7 Mg–B (2.82 to 2.89 Å) contacts, for the two new faces together."]}, "run_times": {"this_property": ["The learned potential PET-OMat, first guess at the structure, which DFT may not use (32 atoms): 7 s on 4 vCPUs (AMD EPYC).", "The learned potential PET-OMat, screening and relaxations of candidate slabs, 4 runs: from 2.5 min (at most 200 atoms, 1 face) to 9.3 min (at most 128 atoms, 12 faces) on 16 vCPUs, summing to 21 min.", "r²SCAN single point, 29 runs: from 14 s (64 atoms, 16 k-points, cell with vacuum) to 34 min (192 atoms, 32 k-points, cell with vacuum) on 16 vCPUs, summing to 2.9 h.", "r²SCAN single point, 4 runs: from 4 s (32 atoms, 45 k-points) to 26 s (64 atoms, 6 k-points, cell with vacuum) on 4 vCPUs (AMD EPYC), summing to 45 s.", "r²SCAN relaxation in a fixed cell, 15 runs (cell with vacuum): from 54 s (64 atoms, 9 k-points, 7 steps) to 67 min (192 atoms, 15 k-points, 6 steps) on 16 vCPUs, summing to 3.4 h.", "r²SCAN single point with band energies, 3 runs (cell with vacuum): from 3.0 min (96 atoms, 12 k-points, bands at 22 k-points) to 15 min (192 atoms, 12 k-points, bands at 17 k-points) on 16 vCPUs (AMD EPYC), summing to 22 min.", "r²SCAN single point with band energies, 2 runs (32 atoms, bands at 1 k-point): 4 s (45 k-points) and 5 s (32 k-points) on 4 vCPUs (AMD EPYC).", "HSE06 single point with band energies (32 atoms, 45 k-points, bands at 6 k-points): 1.7 min on 16 vCPUs (Intel Xeon).", "HSE06 single point, 5 runs (cell with vacuum): from 7.3 min (64 atoms, 6 k-points) to 1.9 h (128 atoms, 6 k-points) on 16 vCPUs, summing to 3.2 h.", "HSE06 single point (128 atoms, 6 k-points, cell with vacuum): 26 min on 32 vCPUs (AMD EPYC).", "Together these used 178 vCPU-hours.", "These runs were for 6 cuts of its faces together."]}}